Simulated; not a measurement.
{"series": "A free film of a compound in the phase antipolar orthorhombic (Pbca) with (211) faces, 5 layers of cations thick, at its crystal's own lattice, bare", "what_changes": "the compound", "about": "These values are gathered from the members' own records, and the series may have further members that aren't given here. A pair of members is compared in the methods that have both. The methods disagree on it if two put it in opposite orders, each by more than any stated margin, and it's otherwise too close to tell if one is within that margin. Signs are counted likewise. A percentage is null where the mean size is within the margin. Agreement between methods doesn't show that they're right.", "quantities": [{"quantity": "the mean surface energy of its two faces, in J/m²", "methods_and_checks": ["Single points, in VASP unless another code is named, on r²SCAN+rVV10 structures that the learned potential PET-MAD searched, at 0 K with static nuclei. One-shot HSE06 is HSE06's energy and levels on r²SCAN+rVV10's orbitals, without self-consistency. r²SCAN+rVV10's bare surface energies, as means over Wulff shapes, against 17 measured on oxides, nearly all by calorimetry on powders: 28% off on average (our mark is 25%), and 7 are too large in size; the changes between them are 79% off (mark 50%), and 37 of 49 go the right way. This missed our marks. The measurements disagree too: monoclinic ZrO2 has 3.45 J/m² by its heat of solution (Radha et al., 2009), and 1.93 by that of adsorbing water (Drazin and Castro, 2015). r²SCAN+rVV10's shifts of the outer atoms, against 18 from diffraction on TiO2, Al2O3, MgO and ZnO: 64% off on average (our mark is 40%), and 12 are too large in size; 16 of 18 have the right sign. This missed our marks. A search with twice the effort, from another seed, found a lower form, by over 0.02 J/m², in 0 of 40 bare films that keep their phase. The largest gain was 0.00 J/m², or 0% of their mean surface energy. The records give the forms so found, but a film with no such start may have missed as much."], "members": [{"member": "HfO2", "r²SCAN+rVV10": 1.639, "r²SCAN": 1.377, "PBEsol": 1.298, "LDA": 1.548, "one-shot HSE06": 1.238}, {"member": "ZrO2", "r²SCAN+rVV10": 1.485, "r²SCAN": 1.244, "PBEsol": 1.193, "LDA": 1.434, "one-shot HSE06": 1.147}, {"member": "Hf0.5Zr0.5O2", "r²SCAN+rVV10": 1.558, "r²SCAN": 1.306, "PBEsol": 1.243, "LDA": 1.489, "one-shot HSE06": 1.192}], "agreement": {"margin": 0.02, "all methods": {"on_each_member's_sign": {"agree": 3, "disagree": 0}, "on_each_pair's_order": {"agree": 3, "disagree": 0}}, "r²SCAN against r²SCAN+rVV10": {"on_each_member's_sign": {"agree": 3, "disagree": 0}, "on_each_pair's_order": {"agree": 3, "disagree": 0}, "mean_difference": -0.252, "mean_absolute_difference_as_percent_of_the_mean_size": 16.1, "mean_absolute_difference_in_changes_between_members_as_percent_of_their_mean_size": 13.6}, "PBEsol against r²SCAN+rVV10": {"on_each_member's_sign": {"agree": 3, "disagree": 0}, "on_each_pair's_order": {"agree": 3, "disagree": 0}, "mean_difference": -0.316, "mean_absolute_difference_as_percent_of_the_mean_size": 20.2, "mean_absolute_difference_in_changes_between_members_as_percent_of_their_mean_size": 31.8}, "LDA against r²SCAN+rVV10": {"on_each_member's_sign": {"agree": 3, "disagree": 0}, "on_each_pair's_order": {"agree": 3, "disagree": 0}, "mean_difference": -0.0703, "mean_absolute_difference_as_percent_of_the_mean_size": 4.5, "mean_absolute_difference_in_changes_between_members_as_percent_of_their_mean_size": 26.0}, "one-shot HSE06 against r²SCAN+rVV10": {"on_each_member's_sign": {"agree": 3, "disagree": 0}, "on_each_pair's_order": {"agree": 3, "disagree": 0}, "mean_difference": -0.368, "mean_absolute_difference_as_percent_of_the_mean_size": 23.6, "mean_absolute_difference_in_changes_between_members_as_percent_of_their_mean_size": 40.9}}}, {"quantity": "the film's energy over the compound's usual crystal, in meV per cation", "methods_and_checks": ["Single points, in VASP unless another code is named, on r²SCAN+rVV10 structures that the learned potential PET-MAD searched, at 0 K with static nuclei. One-shot HSE06 is HSE06's energy and levels on r²SCAN+rVV10's orbitals, without self-consistency. r²SCAN+rVV10's bare surface energies, as means over Wulff shapes, against 17 measured on oxides, nearly all by calorimetry on powders: 28% off on average (our mark is 25%), and 7 are too large in size; the changes between them are 79% off (mark 50%), and 37 of 49 go the right way. This missed our marks. The measurements disagree too: monoclinic ZrO2 has 3.45 J/m² by its heat of solution (Radha et al., 2009), and 1.93 by that of adsorbing water (Drazin and Castro, 2015). r²SCAN+rVV10's shifts of the outer atoms, against 18 from diffraction on TiO2, Al2O3, MgO and ZnO: 64% off on average (our mark is 40%), and 12 are too large in size; 16 of 18 have the right sign. This missed our marks. A search with twice the effort, from another seed, found a lower form, by over 0.02 J/m², in 0 of 40 bare films that keep their phase. The largest gain was 0.00 J/m², or 0% of their mean surface energy. The records give the forms so found, but a film with no such start may have missed as much."], "members": [{"member": "HfO2", "r²SCAN+rVV10": 481.6, "r²SCAN": 428.4, "PBEsol": 404.7, "LDA": 461.1, "one-shot HSE06": 402.7}, {"member": "ZrO2", "r²SCAN+rVV10": 443.0, "r²SCAN": 393.2, "PBEsol": 380.0, "LDA": 434.1, "one-shot HSE06": 380.4}, {"member": "Hf0.5Zr0.5O2", "r²SCAN+rVV10": 460.3, "r²SCAN": 408.8, "PBEsol": 391.0, "LDA": 446.2, "one-shot HSE06": 390.5}], "agreement": {"margin": 3.0, "all methods": {"on_each_member's_sign": {"agree": 3, "disagree": 0}, "on_each_pair's_order": {"agree": 3, "disagree": 0}}, "r²SCAN against r²SCAN+rVV10": {"on_each_member's_sign": {"agree": 3, "disagree": 0}, "on_each_pair's_order": {"agree": 3, "disagree": 0}, "mean_difference": -51.5, "mean_absolute_difference_as_percent_of_the_mean_size": 11.2, "mean_absolute_difference_in_changes_between_members_as_percent_of_their_mean_size": 8.8}, "PBEsol against r²SCAN+rVV10": {"on_each_member's_sign": {"agree": 3, "disagree": 0}, "on_each_pair's_order": {"agree": 3, "disagree": 0}, "mean_difference": -69.7, "mean_absolute_difference_as_percent_of_the_mean_size": 15.1, "mean_absolute_difference_in_changes_between_members_as_percent_of_their_mean_size": 36.0}, "LDA against r²SCAN+rVV10": {"on_each_member's_sign": {"agree": 3, "disagree": 0}, "on_each_pair's_order": {"agree": 3, "disagree": 0}, "mean_difference": -14.5, "mean_absolute_difference_as_percent_of_the_mean_size": 3.1, "mean_absolute_difference_in_changes_between_members_as_percent_of_their_mean_size": 30.1}, "one-shot HSE06 against r²SCAN+rVV10": {"on_each_member's_sign": {"agree": 3, "disagree": 0}, "on_each_pair's_order": {"agree": 3, "disagree": 0}, "mean_difference": -70.4, "mean_absolute_difference_as_percent_of_the_mean_size": 15.3, "mean_absolute_difference_in_changes_between_members_as_percent_of_their_mean_size": 42.2}}}, {"quantity": "the film's gap, in eV", "methods_and_checks": ["Single points, in VASP unless another code is named, on r²SCAN+rVV10 structures that the learned potential PET-MAD searched, at 0 K with static nuclei. One-shot HSE06 is HSE06's energy and levels on r²SCAN+rVV10's orbitals, without self-consistency. The crystals' ionisation energies in HSE06, one-shot or self-consistent, against 9 from photoemission on oxides and GaN: 7% off on average (our mark is 10%), and 3 are too large in size; the changes between them are 71% off (mark 50%), and 24 of 27 go the right way. This missed our marks. A search with twice the effort, from another seed, found a lower form, by over 0.02 J/m², in 0 of 40 bare films that keep their phase. The largest gain was 0.00 J/m², or 0% of their mean surface energy. The records give the forms so found, but a film with no such start may have missed as much. One-shot gaps are wider than self-consistent ones by 10% in TiO2, 32% in CeO2, and within 5% of them in our other compounds that had both."], "members": [{"member": "HfO2", "r²SCAN+rVV10": 4.32, "one-shot HSE06": 5.55}, {"member": "ZrO2", "r²SCAN+rVV10": 4.0, "one-shot HSE06": 5.19}, {"member": "Hf0.5Zr0.5O2", "r²SCAN+rVV10": 4.08, "one-shot HSE06": 5.29}], "agreement": {"margin": 0.05, "one-shot HSE06 against r²SCAN+rVV10": {"on_each_member's_sign": {"agree": 3, "disagree": 0}, "on_each_pair's_order": {"agree": 3, "disagree": 0}, "mean_difference": 1.21, "mean_absolute_difference_as_percent_of_the_mean_size": 29.3, "mean_absolute_difference_in_changes_between_members_as_percent_of_their_mean_size": 12.5}}}, {"quantity": "the crystal's ionisation energy through the film's faces, as their mean, in eV", "methods_and_checks": ["Single points, in VASP unless another code is named, on r²SCAN+rVV10 structures that the learned potential PET-MAD searched, at 0 K with static nuclei. One-shot HSE06 is HSE06's energy and levels on r²SCAN+rVV10's orbitals, without self-consistency. The crystals' ionisation energies in HSE06, one-shot or self-consistent, against 9 from photoemission on oxides and GaN: 7% off on average (our mark is 10%), and 3 are too large in size; the changes between them are 71% off (mark 50%), and 24 of 27 go the right way. This missed our marks. A search with twice the effort, from another seed, found a lower form, by over 0.02 J/m², in 0 of 40 bare films that keep their phase. The largest gain was 0.00 J/m², or 0% of their mean surface energy. The records give the forms so found, but a film with no such start may have missed as much. One-shot gaps are wider than self-consistent ones by 10% in TiO2, 32% in CeO2, and within 5% of them in our other compounds that had both."], "members": [{"member": "HfO2", "r²SCAN+rVV10": 7.6, "one-shot HSE06": 8.36}, {"member": "ZrO2", "r²SCAN+rVV10": 7.42, "one-shot HSE06": 8.17}, {"member": "Hf0.5Zr0.5O2", "r²SCAN+rVV10": 7.49, "one-shot HSE06": 8.25}], "agreement": {"margin": 0.05, "one-shot HSE06 against r²SCAN+rVV10": {"on_each_member's_sign": {"agree": 3, "disagree": 0}, "on_each_pair's_order": {"agree": 3, "disagree": 0}, "mean_difference": 0.757, "mean_absolute_difference_as_percent_of_the_mean_size": 10.1, "mean_absolute_difference_in_changes_between_members_as_percent_of_their_mean_size": 5.6}}}, {"quantity": "the mean surface stress, in N/m", "methods_and_checks": ["Single points, in VASP unless another code is named, on r²SCAN+rVV10 structures that the learned potential PET-MAD searched, at 0 K with static nuclei. One-shot HSE06 is HSE06's energy and levels on r²SCAN+rVV10's orbitals, without self-consistency. It hasn't been checked against measurements. A search with twice the effort, from another seed, found a lower form, by over 0.02 J/m², in 0 of 40 bare films that keep their phase. The largest gain was 0.00 J/m², or 0% of their mean surface energy. The records give the forms so found, but a film with no such start may have missed as much."], "members": [{"member": "HfO2", "r²SCAN+rVV10": 4.0}, {"member": "ZrO2", "r²SCAN+rVV10": 3.62}, {"member": "Hf0.5Zr0.5O2", "r²SCAN+rVV10": 3.81}]}]}